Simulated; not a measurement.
{"formula": "K4BeP2", "space_group": "R-3m", "property": "point defect", "of": {"defect": "O on P's site"}, "method": {"name": "HSE06 supercell at one k-point, with the atoms held where r²SCAN+rVV10 left them after a search in PBEsol, and corrected for its size", "program": "VASP 6.6.1, with our DFT code for the band gap and the permittivities, and pydefect 0.10.1 for the correction"}, "notes": ["Charges from +1 to −1 were calculated, in a supercell of 56 atoms whose images lie 11.1 Å apart. There, at one mean-value k-point, away from Γ, VASP relaxed 13 defect structures with PBEsol, and then, with r²SCAN+rVV10, the best at each charge that the defect held. A relaxation stops, often at its first step in the second functional, once it is predicted to gain under 4 meV more in the first or 8 meV in the second, and that gain is counted. One that runs out of steps may have up to 50 meV left. The size correction (after Kumagai and Oba) uses a static permittivity of 6.4 to 10.0 by axis.", "Only the nearest neighbours are listed, so longer bonds may be left out.", "The remaining notes are on the crystal's structure and ground state.", "The gap in r²SCAN+rVV10 is typically 20 to 30% too narrow, by our tests."], "structure": {"cell": {"a": 5.529, "c": 25.056}, "sites": [["K", "6c", 0, 0, 0.2085], ["K", "6c", 0, 0, 0.3761], ["Be", "3a", 0, 0, 0], ["P", "6c", 0, 0, 0.0791]], "relaxed_in": "r²SCAN+rVV10", "starting_structure": "a measured one from the Crystallography Open Database"}, "values": {"host_band_gap_eV": 1.89, "stable_charges": [1, 0], "transition_levels": [{"charges": "+1/0", "above_valence_band_eV": 1.63, "below_conduction_band_eV": 0.26}]}, "ground_state": {"method": "r²SCAN+rVV10", "program": "our DFT code", "energy_above_hull_meV_per_atom": 0, "magnetic_order": "none"}, "notes_on_the_results": {"notes": ["VASP then ran HSE06 on three of the defect's structures and on the perfect cell, with the atoms held. Those are the states that were stable in r²SCAN or might become so, and the hybrid hasn't tested any other charge. The valence-band top is the perfect cell's highest level, moved by r²SCAN's step from its k-point to the true top, and the gap of 1.9 eV is HSE06's by our DFT code.", "As the Fermi level rises through the gap, the defect's charge goes from +1 to 0. (+1/0) lies 1.63 eV above the valence-band top and 0.26 eV below the conduction-band bottom. No negative state was found to be stable in the gap (though the crossing (0/−1) lies only 0.30 eV inside the conduction band).", "Counting from the valence-band top, the study from r²SCAN+rVV10's energies, in the same gap, has (+1/0) at 1.53 eV.", "At a charge of +1, it has 1 Be at 1.43 Å, where P had 1 Be at 1.98 Å, and lies 0.7 Å off the site, and one Be atom has moved 1.1 Å towards the defect's site. At a charge of 0, with one unpaired electron and 61% of the atoms' spin on four K and one O, it has 1 Be at 1.42 Å, where P had 1 Be at 1.98 Å, and lies 1.9 Å off the site."], "on_the_method": {"known_error": "Twenty donors' levels were 0.13 eV from measured ones on average, but the eight deeper than 0.1 eV were 0.3 off and the worst 1.2."}}, "run_times": {"this_property": ["Our DFT code, r²SCAN single point, 2 runs (7 atoms): 3 s (49 k-points) and 6 s (196 k-points) on 4 vCPUs (AMD EPYC).", "Our DFT code, r²SCAN single point with band energies, 2 runs (7 atoms, 49 k-points): 3 s (bands at 9 k-points) and 7 s (bands at 36 k-points) on 4 vCPUs (AMD EPYC).", "Our DFT code, HSE06 single point with band energies (7 atoms, 49 k-points, bands at 1 k-point): 20 s on 16 vCPUs (Intel Xeon).", "Our DFT code, r²SCAN single point with band energies (7 atoms, 108 k-points, bands at 4 k-points): 5 s on 4 vCPUs (Intel Xeon).", "Our DFT code, r²SCAN DFPT Γ-point phonons, permittivity and Born charges with their ground state (7 atoms, 108 k-points, further k-points of its own for the field's response): 24 s on 16 vCPUs (Intel Xeon).", "pydefect, finite-size charge corrections, 13 runs: 2 to 3 s each on 4 vCPUs, summing to 27 s.", "Its runs, timed or not, include those on the perfect crystal, and the semilocal search for the defect's structures."]}}